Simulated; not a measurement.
{"formula": "MgFeV(P2O7)2", "space_group": "P1", "property": "Bader charges", "method": {"name": "r²SCAN+U (U = 2.5 eV on Fe and 1 eV on V), with Bader's analysis of the density", "program": "our DFT code", "known_error": "In our tests on over 100 crystals, our DFT code's and VASP's mean charges of an element differed by 0.01 e in the median, and by about 0.3 e at most, in perchlorates, where our DFT code's match a calculation with all the electrons."}, "notes": ["Sites are numbered by element in the order of the structure's list, and are given only where an element's atoms differ by 0.05 e or more.", "A Bader charge is not an oxidation state: in a salt it's usually smaller, and in an alloy it also counts how the atoms share the space.", "Our own script averages the atoms' charges, and gives any maximum of the density on a bond between two like atoms of a non-metal or metalloid to those atoms.", "The remaining notes are on the crystal's structure and ground state.", "In our tests on oxides, the gap in r²SCAN with a U missed measured ones by 0.5 eV on average, and was about as often too wide as too narrow.", "r²SCAN+U can choose the wrong magnetic order, or give one to a crystal that really has none."], "caution": "The crystal's structure or ground state is in some doubt; see the notes after the results.", "values": {"mean_charges_e": {"Mg": 1.79, "Fe": 2.08, "V": 2.06, "P": 3.88, "O": -1.53}, "charges_of_unlike_sites_e": {"O1": -1.5, "O2": -1.49, "O3": -1.49, "O4": -1.57, "O5": -1.49, "O6": -1.57, "O7": -1.56, "O8": -1.48, "O9": -1.6, "O10": -1.56, "O11": -1.57, "O12": -1.47, "O13": -1.49, "O14": -1.62}, "mean_basin_volumes_Å3": {"Mg": 5.3, "Fe": 7.6, "V": 8.2, "P": 2.8, "O": 15.4}}, "structure": {"cell": {"a": 4.849, "b": 6.981, "c": 8.017, "alpha": 91.5, "beta": 90.49, "gamma": 112.46}, "sites": [["Mg", "1a", -0.1758, -0.0242, 0.0025], ["Fe", "1a", 0.5921, 0.9026, 0.4], ["V", "1a", 0.1623, 0.4607, 0.8789], ["P", "1a", -0.0253, 0.654, 0.2114], ["P", "1a", 0.2035, 0.1151, 0.6076], ["P", "1a", 0.5525, 0.2412, 0.0983], ["P", "1a", 0.7931, 0.7078, 0.7095], ["O", "1a", 0.1275, 0.6504, 0.0474], ["O", "1a", 0.1827, 0.6914, 0.3583], ["O", "1a", 0.2898, 0.3178, 0.7048], ["O", "1a", 0.2508, 0.2448, 0.0472], ["O", "1a", 0.467, 0.0583, 0.5681], ["O", "1a", 0.5314, 0.0464, 0.1869], ["O", "1a", 0.592, 0.6909, 0.861], ["O", "1a", 0.6475, 0.6966, 0.5419], ["O", "1a", 0.7135, 0.4284, 0.2262], ["O", "1a", 0.7459, 0.2461, 0.946], ["O", "1a", 0.8148, 0.8045, 0.2011], ["O", "1a", 0.9826, 0.581, 0.7164], ["O", "1a", 1.0033, 0.0952, 0.458], ["O", "1a", 1.0117, 0.951, 0.7489]], "relaxed_in": "r²SCAN+U (U = 2.5 eV on Fe and 1 eV on V)", "starting_structure": "a calculated one from the Alexandria database"}, "ground_state": {"method": "r²SCAN+U", "program": "our DFT code", "energy_above_hull_meV_per_atom": 37, "magnetic_order": "antiferromagnetic"}, "notes_on_the_results": {"notes": ["The remaining notes are on the crystal's structure and ground state.", "The crystal's relaxation moved far from the starting structure."]}, "run_times": {"this_property": ["Our DFT code, r²SCAN+U single point with Bader charges (42 atoms, 90 k-points, spin-polarised): 7.2 min on 16 vCPUs (Intel Xeon)."]}}